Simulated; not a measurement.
{"formula": "Mg2In2S5", "space_group": "P-3m1", "property": "large polarons", "method": {"name": "r²SCAN+rVV10, by Fröhlich's model and Feynman's solution of it, from the band masses, the Born charges and the vibrations at Γ, with the response to a field in r²SCAN", "program": "dft", "known_error": "In our tests on six simple semiconductors and halides, the electrons' coupling lay within 20% of the value that follows from measurements in five (listed by Devreese, arXiv:cond-mat/0004497) and was half of it in CuCl (whose measured phonon we took from memory), and holes, edges of d or f bands and compounds of Pb, Bi or Po weren't tested."}, "notes": ["Spin–orbit coupling is left out. Where an edge is made of the levels of In, other than s levels, it can change that carrier's mass severalfold, and the other values change with the mass.", "Masses are in electron masses, at the polar phonons' energy from each band edge, and α is the Fröhlich coupling. The model leaves out short-range forces, which can trap a carrier whatever its α.", "The remaining notes are on the crystal's structure and ground state.", "The gap in r²SCAN+rVV10 is typically 20 to 30% too narrow, by our tests."], "structure": {"cell": {"a": 3.844, "c": 15.646}, "sites": [["Mg", "2d", "1/3", "2/3", 0.0952], ["In", "2d", "1/3", "2/3", 0.6711], ["S", "1a", 0, 0, 0], ["S", "2d", "1/3", "2/3", 0.4025], ["S", "2d", "1/3", "2/3", 0.8229]], "relaxed_in": "r²SCAN+rVV10", "starting_structure": "a calculated one, made by putting other elements into a structure from the Materials Project or the Crystallography Open Database and relaxing it with the learned potential PET-OMat"}, "values": {"electron_frohlich_coupling": 0.986, "electron_polaron_binding_meV": 33, "electron_polaron_mass_m_e": 0.27, "hole_frohlich_coupling": null, "hole_polaron_binding_meV": null, "hole_polaron_mass_m_e": null, "mean_longitudinal_polar_phonon_meV": 33}, "ground_state": {"method": "r²SCAN+rVV10", "program": "dft", "energy_above_hull_meV_per_atom": 41, "magnetic_order": "none"}, "notes_on_the_results": {"notes": ["ε∞ is 5.26 and ε₀ is 11.1, and 1/ε∞ − 1/ε₀, as a mean over directions, is 0.0981. The longitudinal polar modes that screen most lie between 18 and 50 meV.", "Electrons, at Γ: the conductivity mass is 0.22, and α uses ⟨√m⟩² = 0.22. Summed over the polar modes, α is 0.99, and with a mean phonon of 33 meV the length √(ħ/2mω) is 22.7 Å. The polaron is bound by 33.1 meV, and its mass is 0.27.", "Holes, at Γ: their bands are flat in some direction, so they have no mass, and the model doesn't apply."]}, "run_times": {"this_property": ["r²SCAN+rVV10 finite-difference Γ-point phonons with their ground state (9 atoms, 98 k-points): 24 s on 16 vCPUs (AMD EPYC).", "r²SCAN DFPT permittivity and Born charges with their ground state (9 atoms, 98 k-points, further k-points of its own for the field's response): 29 s on 4 vCPUs (Intel Xeon 6975P-C).", "r²SCAN+rVV10 single point with band energies (9 atoms, 72 k-points, bands at 56 k-points): 16 s on 4 vCPUs (Intel Xeon Platinum 8375C).", "Together these used 9.4 vCPU-minutes."]}}